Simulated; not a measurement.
{"formula": "Mn3IrSi", "space_group": "P2_13", "property": "Mössbauer parameters", "of": {"nucleus": "193Ir"}, "method": {"name": "r²SCAN", "program": "dft", "known_error": "These runs use the DFT code's usual PAW data, as the ground state did."}, "notes": ["The hyperfine field rests on the calculated magnetic order, leaves out its orbital and dipolar parts, which can be as large, and isn't given as a value. It has hardly been tested at this nucleus, and may be several times off.", "Spin–orbit coupling is left out, which can move the gradients at and beside Ir. In our tests it moved some heavy elements' by next to nothing, and Bi's in Bi₂Se₃ by over half.", "The gradients are those of the magnetic state, whose order, uneven filling of the orbitals or slight distortion can give a site a gradient or an asymmetry that the structure's symmetry forbids.", "The remaining notes are on the crystal's structure and ground state.", "r²SCAN can give a metal moments that are too large, or that the real one lacks, and can choose the wrong order.", "r²SCAN's large moments on Mn made several metals' volumes over 5% too large in our tests."], "caution": "The crystal's structure or ground state is in some doubt; see the notes after the results.", "structure": {"cell": {"a": 6.526}, "sites": [["Mn", "12b", 0.0439, 0.1308, 0.7946], ["Ir", "4a", 0.5671, 0.5671, 0.5671], ["Si", "4a", 0.1863, 0.1863, 0.1863]], "relaxed_in": "r²SCAN", "starting_structure": "a calculated one from the Materials Project"}, "values": {"sites": {"Ir": {"isomer_shift_mm_per_s": 0.74, "quadrupole_splitting_mm_per_s": 1.21, "Vzz_1e21_V_per_m2": 7.51, "asymmetry": 0.5, "Vzz_axis": "at 82° to its shortest bond (to Si)", "contact_hyperfine_field_T": null}}}, "ground_state": {"method": "r²SCAN", "program": "dft", "energy_above_hull_meV_per_atom": 0, "magnetic_order": "ferrimagnetic", "kind_of_order_is_decided_in_this_method": false}, "notes_on_the_results": {"notes": ["The parameters are for atoms at rest. Velocities are for the γ ray of 73 keV. The splitting has the sign of eQVzz, for the ground level's tabulated quadrupole moment Q of +751 mb (Stone, IAEA, INDC(NDS)-0833, 2021).", "At Ir the calculation gives a contact hyperfine field of −39.1 T, counted as positive along the crystal's net spin moment.", "By Löwdin's projections in the DFT code, Ir's d orbitals hold 8.19 electrons, and dxy + dx²−y² − (dxz + dyz)/2 − dz² is +0.03, with z along the axis of Vzz. These counts move charge from anions to cations, so they compare only between sites with like neighbours, and to about 0.03 electron. A positive imbalance makes Vzz more positive, but uneven p orbitals, which aren't counted, often outweigh it.", "The isomer shift is against Ir metal, from the density at the nucleus by a straight line that is fitted to the measured shifts of 7 sites. So few sites make the known error itself unsure, and five of them are complex ions, which we calculated in salts of our own choice.", "The remaining notes are on the crystal's structure and ground state.", "The magnetic order is undecided, since the lowest states are too close to rank with confidence.", "A non-collinear magnetic order, of which none was calculated, is likely to be lower.", "In its magnetic order, a distortion strains the crystal by up to 1.6% and shifts atoms by up to 0.07 Å, which is averaged out in the structure that is given."]}, "run_times": {"this_property": ["r²SCAN single point with electric field gradients (20 atoms, 686 k-points, spin-polarised): 5.9 min on 16 vCPUs (Intel Xeon).", "r²SCAN single point with electric field gradients on a coarser k-mesh as a check (20 atoms, 320 k-points, spin-polarised): 2.1 min on 16 vCPUs (Intel Xeon).", "r²SCAN single point (20 atoms, 320 k-points, spin-polarised): 2.9 min on 16 vCPUs (AMD EPYC).", "Together these used 2.9 vCPU-hours."]}}